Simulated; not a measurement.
{"formula": "MgNb2Rh3Bi3", "space_group": "Cc", "property": "spin–orbit splittings at the band edges", "method": {"name": "r²SCAN with spin–orbit coupling", "program": "dft", "known_error": "In our tests on 11 semiconductors with no atom heavier than tellurium, r²SCAN's split-off energies were typically 5% under the measured ones (in Carrier and Wei, arXiv:cond-mat/0403409), while its gaps are usually too narrow, and its spin splittings have had only one test against measurement (Sakano et al., arXiv:1205.3005)."}, "notes": ["The bands, and so the gap, were made self-consistent with spin–orbit coupling, with no atom moved.", "Coordinates of k are in the reciprocal axes of the conventional cell."], "caution": "The crystal's structure or ground state is in some doubt; see the notes after the results.", "structure": {"cell": {"a": 7.728, "b": 13.371, "c": 7.729, "beta": 109.62}, "sites": [["Mg", "4a", 0, 0.0861, 0], ["Nb", "4a", 0.002, 0.2513, 0.5087], ["Nb", "4a", 0.008, 0.4166, 0.0088], ["Rh", "4a", 0.3636, 0.405, 0.1158], ["Rh", "4a", 0.3729, 0.2395, 0.6406], ["Rh", "4a", 0.3988, 0.0838, 0.14], ["Bi", "4a", 0.2437, 0.0766, 0.7598], ["Bi", "4a", 0.2503, 0.2453, 0.2618], ["Bi", "4a", 0.2671, 0.4192, 0.7486]], "relaxed_in": "r²SCAN", "starting_structure": "a calculated one from the Open Quantum Materials Database"}, "values": {"r²SCAN_gap_without_the_coupling_eV": 0.85, "r²SCAN_gap_with_the_coupling_eV": 0.81, "valence_top_at": "near k = (0.06, 1, −0.04)", "conduction_bottom_at": "zone-boundary point k = (0, 1, 0)", "valence_spin_splitting_meV": 15, "valence_spin_splitting_coefficient_α_eV_Å": 0.16, "conduction_spin_splitting_meV": 0, "conduction_spin_splitting_coefficient_α_eV_Å": 0.11}, "ground_state": {"method": "r²SCAN", "program": "dft", "energy_above_hull_meV_per_atom": 0, "magnetic_order": "none"}, "notes_on_the_results": {"notes": ["Without the coupling, neither edge is a threefold level that lies clear of the other bands, so no split-off energy is given.", "Spins at the valence edge: the band's two branches lie 15 meV apart. The edge lies 0.049 Å⁻¹ from the zone-boundary point k = (0, 1, 0), where time reversal makes them meet, and 2.3 meV higher than the band there. Near that point they part by 2αk, with a linear coefficient α of 0.16 eV Å along [1 0 −1] and next to nothing across it. The spins keep mostly to one axis, along [0 1 0]. Their component along it makes up 98% of their squared length, with each direction of k weighted by its splitting squared. Rashba's pattern makes up 48% of the spins' squared length, with the same weights.", "Spins at the conduction edge: the band's two branches lie within 1 meV of each other. Near the zone-boundary point k = (0, 1, 0) they part by 2αk, with a linear coefficient α of 0.11 eV Å along [3 0 1], 0.05 along [0 1 0], and next to nothing at right angles to both. The spins mix Rashba's pattern with Dresselhaus's. Their component along any one axis makes up at most 80% of their squared length, with each direction of k weighted by its splitting squared. Rashba's pattern makes up 78% of the spins' squared length, with the same weights.", "The remaining notes are on the crystal's structure and ground state.", "The ground state's band edges weren't searched for again with spin–orbit coupling, so its gap with that may be too wide.", "Spin–orbit coupling narrows the gap in r²SCAN little, if at all. In our tests on such compounds of Pb, Bi or Po, that gap was typically 20 to 30% narrower than HSE06's, which may itself be too wide."]}, "run_times": {"this_property": ["r²SCAN+SOC single point with band energies (18 atoms, 36 k-points, with a search for the band edges over many further k-points): 2.6 min on 16 vCPUs (AMD EPYC)."]}}